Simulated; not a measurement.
{"formula": "Bi6ZnO7(PO4)2", "space_group": "C2", "property": "electric field gradients and quadrupole couplings", "method": {"name": "r²SCAN", "program": "dft", "known_error": "In our tests on 74 crystals, 83 quadrupole couplings of various elements lay typically 10% from the measured ones, and within 25% four times in five, though small ones can be far off."}, "notes": ["The gradients are for atoms at rest. Vzz is the tensor's principal value of largest size. A coupling is the size of eQVzz/h, for the isotope's tabulated quadrupole moment Q (Stone, IAEA, INDC(NDS)-0833, 2021, and for Bi arXiv:2503.19488). A site's number counts its element's sites in the structure's order. The gradients are calculated with harder PAW data than usual, which can change the gradients at elements other than Bi by about a tenth.", "Spin–orbit coupling is left out, which can move the gradients at and beside Bi. In our tests it moved some heavy elements' by next to nothing, and Bi's in Bi₂Se₃ by over half.", "The remaining notes are on the crystal's structure and ground state.", "With spin–orbit coupling a gap in r²SCAN is usually too narrow, so it needn't be nearer the real one than the gap without."], "caution": "Some of these results are doubtful; see the notes after them.", "structure": {"cell": {"a": 15.232, "b": 5.456, "c": 17.123, "beta": 104.6}, "sites": [["Bi", "4c", 0.0219, 0, 0.4039], ["Bi", "4c", 0.0278, 0.543, 0.7444], ["Bi", "4c", 0.0709, 1.0072, 0.924], ["Bi", "4c", 0.0958, 0.5032, 0.0881], ["Bi", "4c", 0.1429, 0.0201, 0.244], ["Bi", "4c", 0.2083, 0.4855, 0.3904], ["Zn", "4c", 0.1893, 0.9761, 0.77], ["P", "4c", 0.1389, 0.4371, 0.5754], ["P", "4c", 0.2163, 0.4667, 0.8979], ["O", "2a", 0, 0.26, 0], ["O", "2a", 0, 0.7502, 0], ["O", "4c", 0.0229, 0.7373, 0.1612], ["O", "4c", 0.0327, 0.2333, 0.1595], ["O", "4c", 0.0516, 0.3837, 0.6044], ["O", "4c", 0.0688, 0.911, 0.7099], ["O", "4c", 0.0924, 0.7201, 0.3375], ["O", "4c", 0.0944, 0.2102, 0.3365], ["O", "4c", 0.1409, 0.2719, 0.5026], ["O", "4c", 0.1438, 0.7087, 0.5553], ["O", "4c", 0.1754, 0.6945, 0.8462], ["O", "4c", 0.176, 0.4502, 0.9706], ["O", "4c", 0.1808, 0.2386, 0.8438], ["O", "4c", 0.1795, -0.0239, 0.0835], ["O", "4c", 0.2063, 0.4034, 0.2646], ["O", "4c", 0.2222, 0.3598, 0.6449]], "relaxed_in": "r²SCAN", "starting_structure": "a calculated one from the Materials Project"}, "values": {"sites": {"Bi1": {"Vzz_1e21_V_per_m2": -60.9, "asymmetry": 0.44, "Vzz_axis": "at 37° to its shortest bond (to O)", "isotope": "209Bi", "quadrupole_coupling_size_MHz": 622, "highest_NQR_line_MHz": 102}, "Bi2": {"Vzz_1e21_V_per_m2": -43.0, "asymmetry": 0.32, "Vzz_axis": "at 42° to its shortest bond (to O)", "isotope": "209Bi", "quadrupole_coupling_size_MHz": 439, "highest_NQR_line_MHz": 72.5}, "Bi3": {"Vzz_1e21_V_per_m2": -32.7, "asymmetry": 0.23, "Vzz_axis": "at 26° to its shortest bond (to O)", "isotope": "209Bi", "quadrupole_coupling_size_MHz": 334, "highest_NQR_line_MHz": 55.4}, "Bi4": {"Vzz_1e21_V_per_m2": -29.9, "asymmetry": 0.19, "Vzz_axis": "at 49° to its shortest bond (to O)", "isotope": "209Bi", "quadrupole_coupling_size_MHz": 306, "highest_NQR_line_MHz": 50.8}, "Bi5": {"Vzz_1e21_V_per_m2": -41.8, "asymmetry": 0.15, "Vzz_axis": "at 26° to its shortest bond (to O)", "isotope": "209Bi", "quadrupole_coupling_size_MHz": 427, "highest_NQR_line_MHz": 71.0}, "Bi6": {"Vzz_1e21_V_per_m2": -43.8, "asymmetry": 0.5, "Vzz_axis": "at 49° to its shortest bond (to O)", "isotope": "209Bi", "quadrupole_coupling_size_MHz": 447, "highest_NQR_line_MHz": 73.0}, "Zn": {"Vzz_1e21_V_per_m2": 9.89, "asymmetry": 0.74, "isotope": "67Zn", "quadrupole_coupling_size_MHz": 29.2, "highest_NQR_line_MHz": 8.06}, "P1": {"Vzz_1e21_V_per_m2": -2.05, "asymmetry": 0.55}, "P2": {"Vzz_1e21_V_per_m2": -2.97, "asymmetry": 0.68}, "O1": {"Vzz_1e21_V_per_m2": -1.6, "asymmetry": 0.49, "isotope": "17O", "quadrupole_coupling_size_MHz": 0.992, "highest_NQR_line_MHz": 0.285}, "O2": {"Vzz_1e21_V_per_m2": -1.7, "asymmetry": 0.67, "isotope": "17O", "quadrupole_coupling_size_MHz": 1.05, "highest_NQR_line_MHz": 0.294}, "O3": {"Vzz_1e21_V_per_m2": -3.97, "asymmetry": 0.43, "isotope": "17O", "quadrupole_coupling_size_MHz": 2.46, "highest_NQR_line_MHz": 0.714}, "O4": {"Vzz_1e21_V_per_m2": -4.22, "asymmetry": 0.73, "isotope": "17O", "quadrupole_coupling_size_MHz": 2.61, "highest_NQR_line_MHz": 0.723}, "O5": {"Vzz_1e21_V_per_m2": 8.3, "asymmetry": 0.65, "isotope": "17O", "quadrupole_coupling_size_MHz": 5.14, "highest_NQR_line_MHz": 1.44}, "O6": {"Vzz_1e21_V_per_m2": -6.85, "asymmetry": 0.42, "isotope": "17O", "quadrupole_coupling_size_MHz": 4.24, "highest_NQR_line_MHz": 1.23}, "O7": {"Vzz_1e21_V_per_m2": -3.18, "asymmetry": 0.86, "isotope": "17O", "quadrupole_coupling_size_MHz": 1.97, "highest_NQR_line_MHz": 0.534}, "O8": {"Vzz_1e21_V_per_m2": -5.12, "asymmetry": 0.83, "isotope": "17O", "quadrupole_coupling_size_MHz": 3.17, "highest_NQR_line_MHz": 0.861}, "O9": {"Vzz_1e21_V_per_m2": 7.85, "asymmetry": 0.29, "isotope": "17O", "quadrupole_coupling_size_MHz": 4.86, "highest_NQR_line_MHz": 1.43}, "O10": {"Vzz_1e21_V_per_m2": 7.53, "asymmetry": 0.16, "isotope": "17O", "quadrupole_coupling_size_MHz": 4.66, "highest_NQR_line_MHz": 1.39}, "O11": {"Vzz_1e21_V_per_m2": 8.71, "asymmetry": 0.18, "isotope": "17O", "quadrupole_coupling_size_MHz": 5.39, "highest_NQR_line_MHz": 1.61}, "O12": {"Vzz_1e21_V_per_m2": 8.7, "asymmetry": 0.13, "isotope": "17O", "quadrupole_coupling_size_MHz": 5.39, "highest_NQR_line_MHz": 1.61}, "O13": {"Vzz_1e21_V_per_m2": 9.78, "asymmetry": 0.25, "isotope": "17O", "quadrupole_coupling_size_MHz": 6.06, "highest_NQR_line_MHz": 1.8}, "O14": {"Vzz_1e21_V_per_m2": 7.72, "asymmetry": 0.1, "isotope": "17O", "quadrupole_coupling_size_MHz": 4.78, "highest_NQR_line_MHz": 1.43}, "O15": {"Vzz_1e21_V_per_m2": -5.45, "asymmetry": 0.44, "isotope": "17O", "quadrupole_coupling_size_MHz": 3.38, "highest_NQR_line_MHz": 0.978}, "O16": {"Vzz_1e21_V_per_m2": 7.79, "asymmetry": 0.46, "isotope": "17O", "quadrupole_coupling_size_MHz": 4.82, "highest_NQR_line_MHz": 1.39}}}, "ground_state": {"method": "r²SCAN", "program": "dft", "energy_above_hull_meV_per_atom": 0, "magnetic_order": "none"}, "notes_on_the_results": {"notes": ["By Löwdin's projections, Bi1's p orbital along the axis of Vzz holds 0.67 electrons, and the two across it 0.49 each on average; Bi2's p orbital along the axis of Vzz holds 0.61 electrons, and the two across it 0.50 each on average; Bi6's p orbital along the axis of Vzz holds 0.60 electrons, and the two across it 0.48 each on average. These counts move charge from anions to cations, so they compare only between sites with like neighbours, and to about 0.03 electron. In our tests an imbalance of under 0.2 electron followed the gradient poorly.", "Where the asymmetry is near 1, Vzz's sign and axis say little.", "The remaining notes are on the crystal's structure and ground state.", "The ground state's band edges weren't searched for again with spin–orbit coupling, so its gap with that may be too wide.", "Without spin–orbit coupling, a wide gap in r²SCAN of an oxide of Bi is typically within about 10% of the measured edge of absorption."]}, "run_times": {"this_property": ["r²SCAN single point with electric field gradients (48 atoms, 80 k-points, 800 eV cutoff): 3.3 min on 16 vCPUs (AMD EPYC).", "r²SCAN single point (48 atoms, 80 k-points): 77 s on 16 vCPUs (AMD EPYC).", "Together these used 73 vCPU-minutes."]}}